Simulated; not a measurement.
{"series": "Permittivity and gap: a (hkl) superlattice of perovskite SrTiO₃ and BaTiO₃, with 2 and 2 planes of cations in turn, stress-free", "what_changes": "the layers' plane", "about": "These values are gathered from the members' own records, and the series may have further members that aren't given here. A pair of members is compared in the methods that have both. The methods disagree on it if two put it in opposite orders, each by more than any stated margin, and it's otherwise too close to tell if one is within that margin. Signs are counted likewise. A percentage is null where the mean size is within the margin. Agreement between methods doesn't show that they're right.", "quantities": [{"quantity": "1000 over the static permittivity normal to the layers", "methods_and_checks": ["DFT in VASP at 0 K, in small ordered cells, from structures that the learned potential PET-MAD proposed. Each functional has its own relaxations. A ferroelectric cell's permittivity is that of one frozen domain. So a dopant or strain that makes it more polar can lower it here, and yet raise it at room temperature, by bringing the Curie point nearer. No such permittivity has a check against measurements. Of the checks against measurements that bear on such cells, r²SCAN+rVV10 passed 2 and missed 2, as the members' records say. None was of a superlattice. Undoped SrTiO₃ is slightly ferroelectric here in r²SCAN+rVV10 and PBEsol, but not in the LDA, so a change that undoes this can raise its permittivity. The real crystal isn't polar even when cold, because of its ions' quantum motion, which is left out here."], "members": [{"member": "(001)", "note": "By formal charges, its ions' shifts give a polarisation in µC/cm² of 18.7 in r²SCAN+rVV10, 19.4 in PBEsol and 13.4 in the LDA. Its own record lists a doubt.", "r²SCAN+rVV10": 13.8, "PBEsol": 11.8, "LDA": 5.8}, {"member": "(110)", "note": "By formal charges, its ions' shifts give a polarisation in µC/cm² of 18.6 in r²SCAN+rVV10, 19.4 in PBEsol and 13.2 in the LDA. Its own record lists a doubt.", "r²SCAN+rVV10": 9.9, "PBEsol": 9.1, "LDA": 4.9}, {"member": "(111)", "note": "By formal charges, its ions' shifts give a polarisation in µC/cm² of 18.4 in r²SCAN+rVV10, 19.2 in PBEsol and 13.1 in the LDA. Its own record lists a doubt.", "r²SCAN+rVV10": 8.7, "PBEsol": 8.3, "LDA": 4.5}], "agreement": {"margin": 0.3, "all methods": {"on_each_member's_sign": {"agree": 3, "disagree": 0}, "on_each_pair's_order": {"agree": 3, "disagree": 0}}, "PBEsol against r²SCAN+rVV10": {"on_each_member's_sign": {"agree": 3, "disagree": 0}, "on_each_pair's_order": {"agree": 3, "disagree": 0}, "mean_difference": -1.07, "mean_absolute_difference_as_percent_of_the_mean_size": 9.9, "mean_absolute_difference_in_changes_between_members_as_percent_of_their_mean_size": 31.4}, "LDA against r²SCAN+rVV10": {"on_each_member's_sign": {"agree": 3, "disagree": 0}, "on_each_pair's_order": {"agree": 3, "disagree": 0}, "mean_difference": -5.73, "mean_absolute_difference_as_percent_of_the_mean_size": 53.1, "mean_absolute_difference_in_changes_between_members_as_percent_of_their_mean_size": 74.5}}}, {"quantity": "1000 over the mean static permittivity", "methods_and_checks": ["DFT in VASP at 0 K, in small ordered cells, from structures that the learned potential PET-MAD proposed. Each functional has its own relaxations. A ferroelectric cell's permittivity is that of one frozen domain. So a dopant or strain that makes it more polar can lower it here, and yet raise it at room temperature, by bringing the Curie point nearer. No such permittivity has a check against measurements. Of the checks against measurements that bear on such cells, r²SCAN+rVV10 passed 2 and missed 2, as the members' records say. None was of a superlattice. Undoped SrTiO₃ is slightly ferroelectric here in r²SCAN+rVV10 and PBEsol, but not in the LDA, so a change that undoes this can raise its permittivity. The real crystal isn't polar even when cold, because of its ions' quantum motion, which is left out here."], "members": [{"member": "(001)", "note": "By formal charges, its ions' shifts give a polarisation in µC/cm² of 18.7 in r²SCAN+rVV10, 19.4 in PBEsol and 13.4 in the LDA. Its own record lists a doubt.", "r²SCAN+rVV10": 9.6, "PBEsol": 9.5, "LDA": 4.9}, {"member": "(110)", "note": "By formal charges, its ions' shifts give a polarisation in µC/cm² of 18.6 in r²SCAN+rVV10, 19.4 in PBEsol and 13.2 in the LDA. Its own record lists a doubt.", "r²SCAN+rVV10": 9.1, "PBEsol": 8.9, "LDA": 3.9}, {"member": "(111)", "note": "By formal charges, its ions' shifts give a polarisation in µC/cm² of 18.4 in r²SCAN+rVV10, 19.2 in PBEsol and 13.1 in the LDA. Its own record lists a doubt.", "r²SCAN+rVV10": 9.4, "PBEsol": 8.9, "LDA": 4.6}], "agreement": {"margin": 0.3, "all methods": {"on_each_member's_sign": {"agree": 3, "disagree": 0}, "on_each_pair's_order": {"agree": 1, "disagree": 0, "too_close_to_tell": 2}}, "PBEsol against r²SCAN+rVV10": {"on_each_member's_sign": {"agree": 3, "disagree": 0}, "on_each_pair's_order": {"agree": 1, "disagree": 0, "too_close_to_tell": 2}, "mean_difference": -0.267, "mean_absolute_difference_as_percent_of_the_mean_size": 2.8, "mean_absolute_difference_in_changes_between_members_as_percent_of_their_mean_size": 80.0}, "LDA against r²SCAN+rVV10": {"on_each_member's_sign": {"agree": 3, "disagree": 0}, "on_each_pair's_order": {"agree": 1, "disagree": 0, "too_close_to_tell": 2}, "mean_difference": -4.9, "mean_absolute_difference_as_percent_of_the_mean_size": 52.3, "mean_absolute_difference_in_changes_between_members_as_percent_of_their_mean_size": 100.0}}}, {"quantity": "the permittivity between fields of ±1 MV/cm normal to the layers", "methods_and_checks": ["DFT in VASP at 0 K, in small ordered cells, from structures that the learned potential PET-MAD proposed. Each functional has its own relaxations. Of the checks against measurements that bear on such cells, r²SCAN+rVV10 passed none and missed 1, as the members' records say. None was of a superlattice."], "members": [{"member": "(001)", "note": "The field switches it in every functional. Its own record lists a doubt.", "r²SCAN+rVV10": 287.0, "PBEsol": 284.0, "LDA": 249.0}, {"member": "(110)", "note": "The field switches it in every functional. Its own record lists a doubt.", "r²SCAN+rVV10": 356.0, "PBEsol": 361.0, "LDA": 302.0}, {"member": "(111)", "note": "The field switches it in every functional. Its own record lists a doubt.", "r²SCAN+rVV10": 391.0, "PBEsol": 402.0, "LDA": 324.0}], "agreement": {"margin": 9.7, "all methods": {"on_each_member's_sign": {"agree": 3, "disagree": 0}, "on_each_pair's_order": {"agree": 3, "disagree": 0}}, "PBEsol against r²SCAN+rVV10": {"on_each_member's_sign": {"agree": 3, "disagree": 0}, "on_each_pair's_order": {"agree": 3, "disagree": 0}, "mean_difference": 4.33, "mean_absolute_difference_as_percent_of_the_mean_size": 1.8, "mean_absolute_difference_in_changes_between_members_as_percent_of_their_mean_size": 13.5}, "LDA against r²SCAN+rVV10": {"on_each_member's_sign": {"agree": 3, "disagree": 0}, "on_each_pair's_order": {"agree": 3, "disagree": 0}, "mean_difference": -53.0, "mean_absolute_difference_as_percent_of_the_mean_size": 15.4, "mean_absolute_difference_in_changes_between_members_as_percent_of_their_mean_size": 27.9}}}, {"quantity": "the gap, in eV", "methods_and_checks": ["DFT in VASP at 0 K, in small ordered cells, from structures that the learned potential PET-MAD proposed. Each functional has its own relaxations, but for the hybrids and any G₀W₀, which are on the r²SCAN+rVV10 structures. Of the checks against measurements that bear on such cells, HSE06 passed 1 and missed none, as the members' records say. None was of a superlattice."], "members": [{"member": "(001)", "note": "Its own record lists a doubt.", "r²SCAN+rVV10": 2.46, "PBEsol": 2.08, "LDA": 1.92, "HSE06": 3.55, "dielectric-dependent hybrid": 3.52}, {"member": "(110)", "note": "Its own record lists a doubt.", "r²SCAN+rVV10": 2.5, "PBEsol": 2.11, "LDA": 1.93, "HSE06": 3.61, "dielectric-dependent hybrid": 3.57}, {"member": "(111)", "note": "Its own record lists a doubt.", "r²SCAN+rVV10": 2.5, "PBEsol": 2.11, "LDA": 1.95, "HSE06": 3.61, "dielectric-dependent hybrid": 3.56}], "agreement": {"margin": 0.02, "all methods": {"on_each_member's_sign": {"agree": 3, "disagree": 0}, "on_each_pair's_order": {"agree": 1, "disagree": 0, "too_close_to_tell": 2}}, "PBEsol against r²SCAN+rVV10": {"on_each_member's_sign": {"agree": 3, "disagree": 0}, "on_each_pair's_order": {"agree": 2, "disagree": 0, "too_close_to_tell": 1}, "mean_difference": -0.387, "mean_absolute_difference_as_percent_of_the_mean_size": 15.5, "mean_absolute_difference_in_changes_between_members_as_percent_of_their_mean_size": 25.0}, "LDA against r²SCAN+rVV10": {"on_each_member's_sign": {"agree": 3, "disagree": 0}, "on_each_pair's_order": {"agree": 1, "disagree": 0, "too_close_to_tell": 2}, "mean_difference": -0.553, "mean_absolute_difference_as_percent_of_the_mean_size": 22.3, "mean_absolute_difference_in_changes_between_members_as_percent_of_their_mean_size": 75.0}, "HSE06 against r²SCAN+rVV10": {"on_each_member's_sign": {"agree": 3, "disagree": 0}, "on_each_pair's_order": {"agree": 2, "disagree": 0, "too_close_to_tell": 1}, "mean_difference": 1.1, "mean_absolute_difference_as_percent_of_the_mean_size": 44.4, "mean_absolute_difference_in_changes_between_members_as_percent_of_their_mean_size": 50.0}, "dielectric-dependent hybrid against r²SCAN+rVV10": {"on_each_member's_sign": {"agree": 3, "disagree": 0}, "on_each_pair's_order": {"agree": 2, "disagree": 0, "too_close_to_tell": 1}, "mean_difference": 1.06, "mean_absolute_difference_as_percent_of_the_mean_size": 42.8, "mean_absolute_difference_in_changes_between_members_as_percent_of_their_mean_size": 25.0}}}]}